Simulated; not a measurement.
{"series": "ZrO2 with n Sc on cation sites and n H on anion sites, in a cell of 32 formula units, stress-free", "what_changes": "the number n", "about": "These values are gathered from the members' own records, and the series may have further members that aren't given here. A pair of members is compared in the methods that have both. The methods disagree on it if two put it in opposite orders, each by more than any stated margin, and it's otherwise too close to tell if one is within that margin. Signs are counted likewise. A percentage is null where the mean size is within the margin. Agreement between methods doesn't show that they're right.", "quantities": [{"quantity": "the monoclinic (P2₁/c) phase's energy over the polar phase's, in meV per formula unit", "methods_and_checks": ["DFT, from structures that the learned potential PET-MAD proposed. Each semilocal functional has its own relaxations, and any other method is a single point on those of r²SCAN+rVV10. The nearest checks against measurements follow, for r²SCAN+rVV10. The tetragonal phase's energy over the monoclinic's at 0 K, against the heats of that change in hot HfO2 and ZrO2: 28% too high on 2 values (mark 30%); the change is 98% off. This missed our marks. Whether the dopants with which one lab found a high remanent polarisation (Y, La, Sr, Ba, Nd, Sm and Er) favour polar over monoclinic HfO2, at 6.25%, more than those with a low one (Al, Ga, In, Mg, Co and Ni): 42 of 42 pairs go the right way. This met our marks. The order within either group wasn't tested. Which way HfO2's phases move with more Y, Sr, Ba, Mg or Ce, against experiment: 5 of 6 go the right way. This met our marks. The wrong one is Mg's."], "members": [{"member": "n = 0 (Zr32O64)", "r²SCAN+rVV10": -34.2, "r²SCAN": -50.4, "PBEsol": -52.7, "LDA": -39.5, "HSE06": -62.7, "RPA@r²SCAN": -39.3}, {"member": "n = 1 (Zr31ScO63H)", "r²SCAN+rVV10": -36.2, "r²SCAN": -52.4, "PBEsol": -54.3, "LDA": -41.3, "HSE06": -65.2}, {"member": "n = 2 (Zr30Sc2O62H2)", "r²SCAN+rVV10": -39.2, "r²SCAN": -55.3, "PBEsol": -56.8, "LDA": -44.2, "HSE06": -68.4}], "agreement": {"margin": 2.0, "all methods": {"on_each_member's_sign": {"agree": 3, "disagree": 0}, "on_each_pair's_order": {"agree": 2, "disagree": 0, "too_close_to_tell": 1}}, "r²SCAN against r²SCAN+rVV10": {"on_each_member's_sign": {"agree": 3, "disagree": 0}, "on_each_pair's_order": {"agree": 2, "disagree": 0, "too_close_to_tell": 1}, "mean_difference": -16.2, "mean_absolute_difference_as_percent_of_the_mean_size": 44.3, "mean_absolute_difference_in_changes_between_members_as_percent_of_their_mean_size": 2.0}, "PBEsol against r²SCAN+rVV10": {"on_each_member's_sign": {"agree": 3, "disagree": 0}, "on_each_pair's_order": {"agree": 2, "disagree": 0, "too_close_to_tell": 1}, "mean_difference": -18.1, "mean_absolute_difference_as_percent_of_the_mean_size": 49.5, "mean_absolute_difference_in_changes_between_members_as_percent_of_their_mean_size": 18.0}, "LDA against r²SCAN+rVV10": {"on_each_member's_sign": {"agree": 3, "disagree": 0}, "on_each_pair's_order": {"agree": 2, "disagree": 0, "too_close_to_tell": 1}, "mean_difference": -5.13, "mean_absolute_difference_as_percent_of_the_mean_size": 14.1, "mean_absolute_difference_in_changes_between_members_as_percent_of_their_mean_size": 6.0}, "HSE06 against r²SCAN+rVV10": {"on_each_member's_sign": {"agree": 3, "disagree": 0}, "on_each_pair's_order": {"agree": 2, "disagree": 0, "too_close_to_tell": 1}, "mean_difference": -28.9, "mean_absolute_difference_as_percent_of_the_mean_size": 79.1, "mean_absolute_difference_in_changes_between_members_as_percent_of_their_mean_size": 14.0}}}, {"quantity": "the tetragonal (P4₂/nmc) phase's energy over the polar phase's, in meV per formula unit", "methods_and_checks": ["DFT, from structures that the learned potential PET-MAD proposed. Each semilocal functional has its own relaxations, and any other method is a single point on those of r²SCAN+rVV10. The nearest checks against measurements follow, for r²SCAN+rVV10. The tetragonal phase's energy over the monoclinic's at 0 K, against the heats of that change in hot HfO2 and ZrO2: 28% too high on 2 values (mark 30%); the change is 98% off. This missed our marks. Whether the dopants with which one lab found a high remanent polarisation (Y, La, Sr, Ba, Nd, Sm and Er) favour polar over monoclinic HfO2, at 6.25%, more than those with a low one (Al, Ga, In, Mg, Co and Ni): 42 of 42 pairs go the right way. This met our marks. The order within either group wasn't tested. Which way HfO2's phases move with more Y, Sr, Ba, Mg or Ce, against experiment: 5 of 6 go the right way. This met our marks. The wrong one is Mg's."], "members": [{"member": "n = 0 (Zr32O64)", "r²SCAN+rVV10": 26.8, "r²SCAN": 30.4, "PBEsol": 26.0, "LDA": 10.1, "HSE06": 31.7, "RPA@r²SCAN": 24.3}, {"member": "n = 1 (Zr31ScO63H)", "r²SCAN+rVV10": 27.0, "r²SCAN": 31.0, "PBEsol": 25.9, "LDA": 9.8, "HSE06": 32.1}, {"member": "n = 2 (Zr30Sc2O62H2)", "r²SCAN+rVV10": 23.3, "r²SCAN": 27.5, "PBEsol": 22.1, "LDA": 5.9, "HSE06": 28.6}], "agreement": {"margin": 2.0, "all methods": {"on_each_member's_sign": {"agree": 3, "disagree": 0}, "on_each_pair's_order": {"agree": 2, "disagree": 0, "too_close_to_tell": 1}}, "r²SCAN against r²SCAN+rVV10": {"on_each_member's_sign": {"agree": 3, "disagree": 0}, "on_each_pair's_order": {"agree": 2, "disagree": 0, "too_close_to_tell": 1}, "mean_difference": 3.93, "mean_absolute_difference_as_percent_of_the_mean_size": 15.3, "mean_absolute_difference_in_changes_between_members_as_percent_of_their_mean_size": 16.2}, "PBEsol against r²SCAN+rVV10": {"on_each_member's_sign": {"agree": 3, "disagree": 0}, "on_each_pair's_order": {"agree": 2, "disagree": 0, "too_close_to_tell": 1}, "mean_difference": -1.03, "mean_absolute_difference_as_percent_of_the_mean_size": 4.0, "mean_absolute_difference_in_changes_between_members_as_percent_of_their_mean_size": 10.8}, "LDA against r²SCAN+rVV10": {"on_each_member's_sign": {"agree": 3, "disagree": 0}, "on_each_pair's_order": {"agree": 2, "disagree": 0, "too_close_to_tell": 1}, "mean_difference": -17.1, "mean_absolute_difference_as_percent_of_the_mean_size": 66.5, "mean_absolute_difference_in_changes_between_members_as_percent_of_their_mean_size": 18.9}, "HSE06 against r²SCAN+rVV10": {"on_each_member's_sign": {"agree": 3, "disagree": 0}, "on_each_pair's_order": {"agree": 2, "disagree": 0, "too_close_to_tell": 1}, "mean_difference": 5.1, "mean_absolute_difference_as_percent_of_the_mean_size": 19.8, "mean_absolute_difference_in_changes_between_members_as_percent_of_their_mean_size": 10.8}}}, {"quantity": "the polar phase's gap, in eV", "methods_and_checks": ["DFT, from structures that the learned potential PET-MAD proposed. Each semilocal functional has its own relaxations, and any other method is a single point on those of r²SCAN+rVV10. The gap counts a defect's level. The nearest checks against measurements follow. The HSE06 gap, against a film of Hf0.5Zr0.5O2: 6% too high on 1 value (mark 10%). This met our marks."], "members": [{"member": "n = 0 (Zr32O64)", "r²SCAN+rVV10": 4.4, "r²SCAN": 4.4, "PBEsol": 3.87, "LDA": 3.9, "HSE06": 5.52, "G₀W₀@r²SCAN": 5.76}, {"member": "n = 1 (Zr31ScO63H)", "r²SCAN+rVV10": 4.36, "r²SCAN": 4.37, "PBEsol": 3.84, "LDA": 3.85, "HSE06": 5.46}, {"member": "n = 2 (Zr30Sc2O62H2)", "r²SCAN+rVV10": 4.33, "r²SCAN": 4.34, "PBEsol": 3.81, "LDA": 3.8, "HSE06": 5.4}], "agreement": {"margin": 0.03, "all methods": {"on_each_member's_sign": {"agree": 3, "disagree": 0}, "on_each_pair's_order": {"agree": 1, "disagree": 0, "too_close_to_tell": 2}}, "r²SCAN against r²SCAN+rVV10": {"on_each_member's_sign": {"agree": 3, "disagree": 0}, "on_each_pair's_order": {"agree": 1, "disagree": 0, "too_close_to_tell": 2}, "mean_difference": 0.00667, "mean_absolute_difference_as_percent_of_the_mean_size": 0.2, "mean_absolute_difference_in_changes_between_members_as_percent_of_their_mean_size": 14.3}, "PBEsol against r²SCAN+rVV10": {"on_each_member's_sign": {"agree": 3, "disagree": 0}, "on_each_pair's_order": {"agree": 1, "disagree": 0, "too_close_to_tell": 2}, "mean_difference": -0.523, "mean_absolute_difference_as_percent_of_the_mean_size": 12.0, "mean_absolute_difference_in_changes_between_members_as_percent_of_their_mean_size": 14.3}, "LDA against r²SCAN+rVV10": {"on_each_member's_sign": {"agree": 3, "disagree": 0}, "on_each_pair's_order": {"agree": 2, "disagree": 0, "too_close_to_tell": 1}, "mean_difference": -0.513, "mean_absolute_difference_as_percent_of_the_mean_size": 11.8, "mean_absolute_difference_in_changes_between_members_as_percent_of_their_mean_size": 42.9}, "HSE06 against r²SCAN+rVV10": {"on_each_member's_sign": {"agree": 3, "disagree": 0}, "on_each_pair's_order": {"agree": 2, "disagree": 0, "too_close_to_tell": 1}, "mean_difference": 1.1, "mean_absolute_difference_as_percent_of_the_mean_size": 25.1, "mean_absolute_difference_in_changes_between_members_as_percent_of_their_mean_size": 71.4}}}, {"quantity": "the barrier to uniform reversal by the tetragonal structure, in meV per formula unit", "methods_and_checks": ["DFT, from structures that the learned potential PET-MAD proposed. Each semilocal functional has its own relaxations, and any other method is a single point on those of r²SCAN+rVV10. A barrier is its top over the starting state, so it leaves out the larger climb from any lower structure on the way. Barriers have no measured values. The nearest checks against measurements follow, for r²SCAN+rVV10. The steepest slope of a uniform reversal's energy against its polarisation, on the route where it's least, against the coercive fields along c of (111) HfO2 films with Ce, Y or Zr: 7.7 times as large on 5 values (mark 50%). This missed our marks. Films switch by nuclei and moving walls."], "members": [{"member": "n = 0 (Zr32O64)", "r²SCAN+rVV10": 42.2, "r²SCAN": 40.8, "PBEsol": 41.5, "LDA": 39.0, "HSE06": 41.1, "RPA@r²SCAN": 45.6}, {"member": "n = 1 (Zr31ScO63H)", "r²SCAN+rVV10": 41.4, "r²SCAN": 40.5, "PBEsol": 40.5, "LDA": 37.4, "HSE06": 40.6}, {"member": "n = 2 (Zr30Sc2O62H2)", "r²SCAN+rVV10": 40.4, "r²SCAN": 40.0, "PBEsol": 39.3, "LDA": 35.7, "HSE06": 39.9}], "agreement": {"margin": 2.0, "all methods": {"on_each_member's_sign": {"agree": 3, "disagree": 0}, "on_each_pair's_order": {"agree": 0, "disagree": 0, "too_close_to_tell": 3}}, "r²SCAN against r²SCAN+rVV10": {"on_each_member's_sign": {"agree": 3, "disagree": 0}, "on_each_pair's_order": {"agree": 0, "disagree": 0, "too_close_to_tell": 3}, "mean_difference": -0.9, "mean_absolute_difference_as_percent_of_the_mean_size": 2.2, "mean_absolute_difference_in_changes_between_members_as_percent_of_their_mean_size": null}, "PBEsol against r²SCAN+rVV10": {"on_each_member's_sign": {"agree": 3, "disagree": 0}, "on_each_pair's_order": {"agree": 0, "disagree": 0, "too_close_to_tell": 3}, "mean_difference": -0.9, "mean_absolute_difference_as_percent_of_the_mean_size": 2.2, "mean_absolute_difference_in_changes_between_members_as_percent_of_their_mean_size": null}, "LDA against r²SCAN+rVV10": {"on_each_member's_sign": {"agree": 3, "disagree": 0}, "on_each_pair's_order": {"agree": 0, "disagree": 0, "too_close_to_tell": 3}, "mean_difference": -3.97, "mean_absolute_difference_as_percent_of_the_mean_size": 9.6, "mean_absolute_difference_in_changes_between_members_as_percent_of_their_mean_size": null}, "HSE06 against r²SCAN+rVV10": {"on_each_member's_sign": {"agree": 3, "disagree": 0}, "on_each_pair's_order": {"agree": 0, "disagree": 0, "too_close_to_tell": 3}, "mean_difference": -0.8, "mean_absolute_difference_as_percent_of_the_mean_size": 1.9, "mean_absolute_difference_in_changes_between_members_as_percent_of_their_mean_size": null}}}, {"quantity": "the barrier to uniform reversal across the cation planes, in meV per formula unit", "methods_and_checks": ["DFT, from structures that the learned potential PET-MAD proposed. Each semilocal functional has its own relaxations, and any other method is a single point on those of r²SCAN+rVV10. A barrier is its top over the starting state, so it leaves out the larger climb from any lower structure on the way. Barriers have no measured values. The nearest checks against measurements follow, for r²SCAN+rVV10. The steepest slope of a uniform reversal's energy against its polarisation, on the route where it's least, against the coercive fields along c of (111) HfO2 films with Ce, Y or Zr: 7.7 times as large on 5 values (mark 50%). This missed our marks. Films switch by nuclei and moving walls."], "members": [{"member": "n = 0 (Zr32O64)", "r²SCAN+rVV10": 129.1, "r²SCAN": 142.4, "PBEsol": 134.8, "LDA": 130.7, "HSE06": 163.8, "RPA@r²SCAN": 144.0}, {"member": "n = 1 (Zr31ScO63H)", "r²SCAN+rVV10": 126.1, "r²SCAN": 138.5, "PBEsol": 131.1, "LDA": 127.7, "HSE06": 159.1}, {"member": "n = 2 (Zr30Sc2O62H2)", "r²SCAN+rVV10": 123.2, "r²SCAN": 134.8, "PBEsol": 127.7, "LDA": 124.7, "HSE06": 154.7}], "agreement": {"margin": 2.0, "all methods": {"on_each_member's_sign": {"agree": 3, "disagree": 0}, "on_each_pair's_order": {"agree": 3, "disagree": 0}}, "r²SCAN against r²SCAN+rVV10": {"on_each_member's_sign": {"agree": 3, "disagree": 0}, "on_each_pair's_order": {"agree": 3, "disagree": 0}, "mean_difference": 12.4, "mean_absolute_difference_as_percent_of_the_mean_size": 9.9, "mean_absolute_difference_in_changes_between_members_as_percent_of_their_mean_size": 28.8}, "PBEsol against r²SCAN+rVV10": {"on_each_member's_sign": {"agree": 3, "disagree": 0}, "on_each_pair's_order": {"agree": 3, "disagree": 0}, "mean_difference": 5.07, "mean_absolute_difference_as_percent_of_the_mean_size": 4.0, "mean_absolute_difference_in_changes_between_members_as_percent_of_their_mean_size": 20.3}, "LDA against r²SCAN+rVV10": {"on_each_member's_sign": {"agree": 3, "disagree": 0}, "on_each_pair's_order": {"agree": 3, "disagree": 0}, "mean_difference": 1.57, "mean_absolute_difference_as_percent_of_the_mean_size": 1.2, "mean_absolute_difference_in_changes_between_members_as_percent_of_their_mean_size": 1.7}, "HSE06 against r²SCAN+rVV10": {"on_each_member's_sign": {"agree": 3, "disagree": 0}, "on_each_pair's_order": {"agree": 3, "disagree": 0}, "mean_difference": 33.1, "mean_absolute_difference_as_percent_of_the_mean_size": 26.2, "mean_absolute_difference_in_changes_between_members_as_percent_of_their_mean_size": 54.2}}}, {"quantity": "the barrier on the lowest free path found, in meV per formula unit", "methods_and_checks": ["DFT, from structures that the learned potential PET-MAD proposed. Each semilocal functional has its own relaxations, and any other method is a single point on those of r²SCAN+rVV10. A barrier is its top over the starting state, so it leaves out the larger climb from any lower structure on the way. On a free path the rows of atoms needn't reverse in step, so its barrier depends on the cell's size. The main method is r²SCAN+rVV10. The other methods have only the saddle that is highest in the main one. Barriers have no measured values. The nearest checks against measurements follow, for r²SCAN+rVV10. The steepest slope of a uniform reversal's energy against its polarisation, on the route where it's least, against the coercive fields along c of (111) HfO2 films with Ce, Y or Zr: 7.7 times as large on 5 values (mark 50%). This missed our marks. Films switch by nuclei and moving walls."], "members": [{"member": "n = 0 (Zr32O64)", "note": "Its rows are in step at its top.", "r²SCAN+rVV10": 42.2, "r²SCAN": 40.8, "PBEsol": 41.6, "LDA": 38.3, "HSE06": 40.9}, {"member": "n = 1 (Zr31ScO63H)", "note": "Its rows are in step at its top.", "r²SCAN+rVV10": 40.8, "r²SCAN": 40.0, "PBEsol": 40.0, "LDA": 36.3, "HSE06": 39.8}, {"member": "n = 2 (Zr30Sc2O62H2)", "note": "Its rows are in step at its top.", "r²SCAN+rVV10": 39.8, "r²SCAN": 39.5, "PBEsol": 38.7, "LDA": 35.1, "HSE06": 39.4}], "agreement": {"margin": 2.0, "all methods": {"on_each_member's_sign": {"agree": 3, "disagree": 0}, "on_each_pair's_order": {"agree": 0, "disagree": 0, "too_close_to_tell": 3}}, "r²SCAN against r²SCAN+rVV10": {"on_each_member's_sign": {"agree": 3, "disagree": 0}, "on_each_pair's_order": {"agree": 0, "disagree": 0, "too_close_to_tell": 3}, "mean_difference": -0.833, "mean_absolute_difference_as_percent_of_the_mean_size": 2.0, "mean_absolute_difference_in_changes_between_members_as_percent_of_their_mean_size": null}, "PBEsol against r²SCAN+rVV10": {"on_each_member's_sign": {"agree": 3, "disagree": 0}, "on_each_pair's_order": {"agree": 1, "disagree": 0, "too_close_to_tell": 2}, "mean_difference": -0.833, "mean_absolute_difference_as_percent_of_the_mean_size": 2.0, "mean_absolute_difference_in_changes_between_members_as_percent_of_their_mean_size": null}, "LDA against r²SCAN+rVV10": {"on_each_member's_sign": {"agree": 3, "disagree": 0}, "on_each_pair's_order": {"agree": 1, "disagree": 0, "too_close_to_tell": 2}, "mean_difference": -4.37, "mean_absolute_difference_as_percent_of_the_mean_size": 10.7, "mean_absolute_difference_in_changes_between_members_as_percent_of_their_mean_size": null}, "HSE06 against r²SCAN+rVV10": {"on_each_member's_sign": {"agree": 3, "disagree": 0}, "on_each_pair's_order": {"agree": 0, "disagree": 0, "too_close_to_tell": 3}, "mean_difference": -0.9, "mean_absolute_difference_as_percent_of_the_mean_size": 2.2, "mean_absolute_difference_in_changes_between_members_as_percent_of_their_mean_size": null}}}, {"quantity": "the polarisation that reverses by the tetragonal structure, in μC/cm²", "methods_and_checks": ["DFT, from structures that the learned potential PET-MAD proposed. Each semilocal functional has its own relaxations, and any other method is a single point on those of r²SCAN+rVV10. The nearest checks against measurements follow, for r²SCAN+rVV10. The polarisation by the tetragonal route, against spontaneous ones inferred from Y-doped HfO2 films: 12% off on 3 values (mark 20%). This met our marks. That polarisation, against √3 times the remanent one of (111) HfO2 films with Ce, Y or Zr: 2.1 times as large on 5 values (mark 20%); the changes are 46% off; 2 of 2 go the right way. This missed our marks. A remanent value counts only the part of a film that is polar and switches."], "members": [{"member": "n = 0 (Zr32O64)", "r²SCAN+rVV10": 53.7, "r²SCAN": 51.7, "PBEsol": 54.5, "LDA": 56.4}, {"member": "n = 1 (Zr31ScO63H)", "r²SCAN+rVV10": 52.3, "r²SCAN": 50.5, "PBEsol": 53.1, "LDA": 55.0}, {"member": "n = 2 (Zr30Sc2O62H2)", "r²SCAN+rVV10": 51.0, "r²SCAN": 49.3, "PBEsol": 51.7, "LDA": 53.5}], "agreement": {"margin": 0.3, "all methods": {"on_each_member's_sign": {"agree": 3, "disagree": 0}, "on_each_pair's_order": {"agree": 3, "disagree": 0}}, "r²SCAN against r²SCAN+rVV10": {"on_each_member's_sign": {"agree": 3, "disagree": 0}, "on_each_pair's_order": {"agree": 3, "disagree": 0}, "mean_difference": -1.83, "mean_absolute_difference_as_percent_of_the_mean_size": 3.5, "mean_absolute_difference_in_changes_between_members_as_percent_of_their_mean_size": 11.1}, "PBEsol against r²SCAN+rVV10": {"on_each_member's_sign": {"agree": 3, "disagree": 0}, "on_each_pair's_order": {"agree": 3, "disagree": 0}, "mean_difference": 0.767, "mean_absolute_difference_as_percent_of_the_mean_size": 1.5, "mean_absolute_difference_in_changes_between_members_as_percent_of_their_mean_size": 3.7}, "LDA against r²SCAN+rVV10": {"on_each_member's_sign": {"agree": 3, "disagree": 0}, "on_each_pair's_order": {"agree": 3, "disagree": 0}, "mean_difference": 2.63, "mean_absolute_difference_as_percent_of_the_mean_size": 5.0, "mean_absolute_difference_in_changes_between_members_as_percent_of_their_mean_size": 7.4}}}, {"quantity": "the polarisation that reverses across the cation planes, in μC/cm²", "methods_and_checks": ["DFT, from structures that the learned potential PET-MAD proposed. Each semilocal functional has its own relaxations, and any other method is a single point on those of r²SCAN+rVV10. The nearest checks against measurements follow, for r²SCAN+rVV10. The polarisation by the tetragonal route, against spontaneous ones inferred from Y-doped HfO2 films: 12% off on 3 values (mark 20%). This met our marks. That polarisation, against √3 times the remanent one of (111) HfO2 films with Ce, Y or Zr: 2.1 times as large on 5 values (mark 20%); the changes are 46% off; 2 of 2 go the right way. This missed our marks. A remanent value counts only the part of a film that is polar and switches."], "members": [{"member": "n = 0 (Zr32O64)", "r²SCAN+rVV10": 66.5, "r²SCAN": 67.8, "PBEsol": 66.2, "LDA": 66.1}, {"member": "n = 1 (Zr31ScO63H)", "r²SCAN+rVV10": 65.9, "r²SCAN": 67.2, "PBEsol": 65.7, "LDA": 65.6}, {"member": "n = 2 (Zr30Sc2O62H2)", "r²SCAN+rVV10": 65.4, "r²SCAN": 66.5, "PBEsol": 65.2, "LDA": 65.2}], "agreement": {"margin": 0.3, "all methods": {"on_each_member's_sign": {"agree": 3, "disagree": 0}, "on_each_pair's_order": {"agree": 3, "disagree": 0}}, "r²SCAN against r²SCAN+rVV10": {"on_each_member's_sign": {"agree": 3, "disagree": 0}, "on_each_pair's_order": {"agree": 3, "disagree": 0}, "mean_difference": 1.23, "mean_absolute_difference_as_percent_of_the_mean_size": 1.9, "mean_absolute_difference_in_changes_between_members_as_percent_of_their_mean_size": 18.2}, "PBEsol against r²SCAN+rVV10": {"on_each_member's_sign": {"agree": 3, "disagree": 0}, "on_each_pair's_order": {"agree": 3, "disagree": 0}, "mean_difference": -0.233, "mean_absolute_difference_as_percent_of_the_mean_size": 0.4, "mean_absolute_difference_in_changes_between_members_as_percent_of_their_mean_size": 9.1}, "LDA against r²SCAN+rVV10": {"on_each_member's_sign": {"agree": 3, "disagree": 0}, "on_each_pair's_order": {"agree": 3, "disagree": 0}, "mean_difference": -0.3, "mean_absolute_difference_as_percent_of_the_mean_size": 0.5, "mean_absolute_difference_in_changes_between_members_as_percent_of_their_mean_size": 18.2}}}]}